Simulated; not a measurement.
{"formula": "Mg2HfPt9", "space_group": "P4/mmm", "property": "plasma frequency and Fermi velocity", "method": {"name": "r²SCAN", "program": "The DFT code and BoltzTraP2 26.3.1", "known_error": "In our tests on 28 metals, its plasma frequencies missed the measured ones by 13% in the median and were mostly too high, most of all in the magnets Fe and FeSn, at 1.7 and 2.6 times the measured."}, "notes": ["BoltzTraP2 interpolated the bands from 1800 irreducible k-points. The sums over the Fermi surface are at 300 K, without spin–orbit coupling. The plasma frequency is Drude's, unscreened. All electrons are taken to have one mean free path λ, which isn't calculated. Correlations that make electrons heavier are left out."], "values": {"plasma_frequency_eV": 4.73, "rms_fermi_velocity_1e5_m_per_s": 4.28, "resistivity_times_mean_free_path_1e-16_ohm_m2": 10.4, "lowest_plasma_frequency_eV": 3.94, "highest_plasma_frequency_eV": 5.08, "resistivity_times_mean_free_path_along_best_axis_1e-16_ohm_m2": 9.01, "resistivity_times_mean_free_path_along_worst_axis_1e-16_ohm_m2": 15.3}, "structure": {"cell": {"a": 3.96, "c": 11.824}, "sites": [["Mg", "2g", 0, 0, 0.3376], ["Hf", "1a", 0, 0, 0], ["Pt", "1c", 0.5, 0.5, 0], ["Pt", "2e", 0, 0.5, 0.5], ["Pt", "2h", 0.5, 0.5, 0.3345], ["Pt", "4i", 0, 0.5, 0.1688]], "relaxed_in": "r²SCAN", "starting_structure": "a calculated one from the Alexandria database"}, "ground_state": {"method": "r²SCAN", "program": "dft", "energy_above_hull_meV_per_atom": 6, "magnetic_order": "none"}, "notes_on_the_results": {"notes": ["The plasma frequency is 5.08 eV in the ab plane and 3.94 along c, with a root mean square of 4.73. On their own k-mesh, these sums have 0.72 states per eV and atom at the Fermi level.", "The resistivity times λ is 9.01 × 10⁻¹⁶ Ω m² in the ab plane and 15.3 along c, with a harmonic mean of 10.4."]}, "run_times": {"this_property": ["r²SCAN single point with band energies (12 atoms, 256 k-points, bands at 56 k-points): 40 s on 4 vCPUs (Intel Xeon).", "r²SCAN single point with band energies, 9 runs (12 atoms, 256 k-points): from 20 s (bands at 126 k-points) to 54 s (bands at 900 k-points) on 16 vCPUs (Intel Xeon), summing to 4.7 min.", "BoltzTraP2, band interpolation and Boltzmann transport, 5 runs (12 atoms, 11 bands): from 5 s (56 irreducible k-points) to 25 s (1,800 irreducible k-points) on 4 vCPUs (Intel Xeon), summing to 50 s.", "Together these used 81 vCPU-minutes."]}}